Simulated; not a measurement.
{"formula": "Mg6Rh5Bi", "space_group": "Immm", "property": "relaxed structure and formation energy", "method": {"name": "r²SCAN", "program": "our DFT code", "known_error": "On alloys and other crystals with few anions or none in our tests, it missed measured formation enthalpies by 0.05 eV per atom and volumes by 1.5% on average. Its competing phases and elements may have used any of our builds. Put on one zero, their energies agreed within 0.13 meV per atom in nine of ten, but about one magnetic run in fifty ended in another state."}, "notes": ["A learned potential took the relaxation's first steps, and DFT finished it. No distortion of lower symmetry was looked for, except any that an order of spins or orbitals brings, so the crystal may be unstable against one.", "The values with spin–orbit coupling rest on a further run, with no atom moved. All the others leave it out. In our tests on six compounds, our DFT code and VASP differed by 0.01 eV per atom on average in the coupling's effect on the formation energy.", "The hull is built from a list of measured and predicted phases of these elements, in the same method. Most of those were relaxed by a learned potential and then loosely by DFT, which in a few left the potential's cell as it was.", "In our tests the cohesive energies of 22 transition metals missed by 0.4 eV per atom on average, and a compound carries its elements' errors in proportion.", "Without spin–orbit coupling, which lowers free atoms of Tl, Pb, Bi and Po, the cohesive energy is too high.", "The states at the Fermi level are averaged over about 0.1 eV.", "A label such as Mg1 counts that element's sites, in the structure's order.", "The formation energy is relative to hcp Mg, fcc Rh and rhombohedral Bi.", "Our list of phases has no other structure of this formula, so none was compared."], "values": {"formation_energy_eV_per_atom": -0.418, "energy_above_hull_meV_per_atom": 42, "cohesive_energy_eV_per_atom": 3.73, "band_gap_eV": 0.0, "states_at_fermi_level_per_eV_per_atom": 0.3, "unenhanced_sommerfeld_coefficient_mJ_per_K2_per_mol_of_atoms": 0.71, "density_g_per_cm3": 7.51, "volume_Å3_per_atom": 16.01, "magnetic_order": "none", "formation_energy_with_spin_orbit_eV_per_atom": -0.405, "band_gap_with_spin_orbit_eV": 0.0, "states_at_fermi_level_with_spin_orbit_per_eV_per_atom": 0.31, "dimensions_of_bonding": 3, "is_polar": false, "nearest_neighbours_Å": {"Mg–Rh": 2.61, "Mg–Bi": 2.94}, "neighbours": {"Mg1": "6 Rh (2 at 2.61, 2 at 2.65 and 2 at 2.78 Å), 5 Mg (1 at 2.81 and 4 at 3.19 Å) and 2 Bi at 2.94 Å", "Mg2": "7 Rh at 2.67 to 2.89 Å, 5 Mg (2 at 2.93, 1 at 3.03 and 2 at 3.19 Å) and 1 Bi at 2.94 Å", "Rh1": "8 Mg (4 at 2.61 and 4 at 2.75 Å), 4 Rh at 3.15 Å and 2 Bi at 3.36 Å", "Rh2": "8 Mg (2 at 2.65, 4 at 2.67 and 2 at 2.68 Å) and 4 Rh (2 at 3.15 and 2 at 3.16 Å)", "Rh3": "8 Mg (2 at 2.68, 2 at 2.78 and 4 at 2.89 Å), 2 Bi at 2.97 Å and 2 Rh at 3.16 Å", "Bi": "8 Mg at 2.94 Å and 6 Rh (4 at 2.97 and 2 at 3.36 Å)"}, "lowest_mixture_of_other_formulas": [{"formula": "Mg5Rh6Bi", "space_group": "Cmmm", "share_of_atoms": 0.647, "formation_energy_eV_per_atom": -0.489, "structure_is_from": "Alexandria"}, {"formula": "Mg2Rh", "space_group": "I4/mmm", "share_of_atoms": 0.279, "formation_energy_eV_per_atom": -0.429, "structure_is_from": "the Materials Project"}, {"formula": "Mg3Bi2", "space_group": "Ia-3", "share_of_atoms": 0.073, "formation_energy_eV_per_atom": -0.324, "structure_is_from": "the Materials Project"}], "energy_above_that_mixture_meV_per_atom": 42}, "structure": {"cell": {"a": 4.409, "b": 6.711, "c": 12.987}, "sites": [["Mg", "4g", 0, 0.2095, 0], ["Mg", "8l", 0, 0.2744, 0.3232], ["Rh", "2b", 0, 0.5, 0.5], ["Rh", "4i", 0, 0, 0.173], ["Rh", "4j", 0.5, 0, 0.347], ["Bi", "2c", 0.5, 0.5, 0]], "relaxed_in": "r²SCAN", "before_relaxation": {"source": "a calculated one from the Alexandria database", "space_group": "Immm", "cell": {"a": 4.449, "b": 6.771, "c": 13.138}, "sites": [["Mg", "4g", 0, 0.2099, 0], ["Mg", "8l", 0, 0.274, 0.3237], ["Rh", "2b", 0, 0.5, 0.5], ["Rh", "4i", 0, 0, 0.1731], ["Rh", "4j", 0.5, 0, 0.3461], ["Bi", "2c", 0.5, 0.5, 0]]}}, "notes_on_the_results": {"notes": ["No lower state came from starting with parallel spins."]}, "run_times": {"relaxation_and_ground_state": ["The learned potential PET-MAD, first guess at the structure, which DFT may not use (12 atoms): 12 s on 4 vCPUs (AMD EPYC).", "Our DFT code, r²SCAN single point, 4 runs (12 atoms): from 11 s (192 k-points, light settings) to 22 s (192 k-points, spin-polarised, light settings) on 4 vCPUs (AMD EPYC), summing to 65 s.", "Our DFT code, r²SCAN single point (12 atoms, 480 k-points): 7 s on 16 vCPUs (AMD EPYC).", "Our DFT code, r²SCAN relaxation, 2 runs (12 atoms): 11 s (192 k-points, 6 steps) and 18 s (480 k-points, 5 steps) on 16 vCPUs (AMD EPYC).", "Our DFT code, r²SCAN single point with band energies (12 atoms, 243 k-points, bands at 193 k-points): 13 s on 16 vCPUs (AMD EPYC).", "Our DFT code, r²SCAN single point with density of states (12 atoms, 135 k-points, 1,080-point k-mesh for the density of states): 12 s on 16 vCPUs (AMD EPYC).", "Our DFT code, r²SCAN+SOC single point with density of states (12 atoms, 135 k-points, 1,080-point k-mesh for the density of states): 30 s on 16 vCPUs (AMD EPYC).", "Together these used 29 vCPU-minutes."]}}